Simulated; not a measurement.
{"formula": "NaNO3", "space_group": "R-3c", "property": "relaxed structure and formation energy", "method": {"name": "r²SCAN", "program": "dft", "known_error": "On oxides and halides in our tests, it missed measured formation enthalpies by 0.07 eV per atom and volumes by 1% on average. Its competing phases and elements may have used any of our builds. Put on one zero, their energies agreed within 0.13 meV per atom in nine of ten, but about one magnetic run in fifty ended in another state."}, "notes": ["A learned potential took the relaxation's first steps, and DFT finished it. No distortion of lower symmetry was looked for, except any that an order of spins or orbitals brings, so the crystal may be unstable against one.", "The hull is built from a list of measured and predicted phases of these elements, in the same method. Most of those were relaxed by a learned potential and then loosely by DFT, which in a few left the potential's cell as it was.", "The formation energy is relative to bcc Na, N₂ molecules and O₂ molecules.", "The gap in r²SCAN is typically 20 to 30% too narrow, by our tests."], "values": {"formation_energy_eV_per_atom": -1.001, "energy_above_hull_meV_per_atom": 0, "cohesive_energy_eV_per_atom": 3.88, "band_gap_eV": 3.65, "gap_is_direct": false, "least_direct_gap_eV": 3.93, "density_g_per_cm3": 2.32, "volume_Å3_per_atom": 12.19, "magnetic_order": "none", "dimensions_of_bonding": 3, "is_polar": false, "nearest_neighbours_Å": {"N–O": 1.25, "Na–O": 2.38}, "neighbours": {"Na": "6 O at 2.38 Å [NaO₆ octahedron]", "N": "3 O at 1.25 Å", "O": "1 N at 1.25 Å and 2 Na at 2.38 Å"}, "lowest_mixture_of_other_formulas": [{"formula": "NaNO2", "space_group": "Imm2", "share_of_atoms": 0.8, "formation_energy_eV_per_atom": -0.933, "structure_is_from": "the Materials Project"}, {"formula": "O2", "space_group": "C2/m", "share_of_atoms": 0.2, "formation_energy_eV_per_atom": -0.028, "structure_is_from": "the Materials Project"}], "energy_above_that_mixture_meV_per_atom": -249}, "measured": ["Measured at 293 K: a = 5.070 Å and c = 16.820 Å (Paul and Pryor, Acta Crystallographica B, 1972; COD 9007561). The relaxed volume is 2.4% smaller. In the measured cell, the relaxed fractional coordinates put every atom within 0.01 Å of its measured place.", "The measured enthalpy of formation is −0.97 eV per atom, at 298 K, from a table of selected values, taken here to be of the form with space group R-3c (assessed by Wagman et al., NBS Technical Note 270-8, 1981).", "The measured bulk modulus is 25.8 GPa (quoted by Hazen and Finger, Journal of Applied Physics, 1979).", "The measured heat capacity is 18.58 J/(K·mol of atoms), at 298 K (quoted by the CRC Handbook of Chemistry and Physics, 2000).", "The measured standard entropy is 23.3 J/(K·mol of atoms), at 298 K (quoted by the CRC Handbook of Chemistry and Physics, 2000).", "The measured highest Raman-active phonon that isn't an LO mode is 1384 cm⁻¹, by Raman spectroscopy, on a film (Kim et al., RSC Advances, 2023).", "The measured refractive index is 1.336, for visible light polarised along c (quoted by Fleischer et al., U.S. Geological Survey Bulletin 1627, 1984).", "The measured refractive index is 1.587, for visible light polarised in the basal plane (quoted by Fleischer et al., U.S. Geological Survey Bulletin 1627, 1984).", "The measured quadrupole coupling of its O atoms is 12.5 MHz, for ¹⁷O, by NMR (quoted by Beerwerth et al., Applied Magnetic Resonance, 2020).", "The measured asymmetry of the field gradient of its O atoms is 0.8, by NMR (quoted by Beerwerth et al., Applied Magnetic Resonance, 2020).", "The measured elastic constants are C₁₁ = 56.8 GPa, C₁₂ = 21 GPa, C₁₃ = 18 GPa, C₃₃ = 32.8 GPa, C₄₄ = 12 GPa and C₆₆ = 17.9 GPa, by ultrasonic pulse echo, on a single crystal (quoted by Yedukondalu and Vaitheeswaran, arXiv:1609.00473, 2016).", "A measured enthalpy of formation is usually for about 298 K, and from the elements in their standard states. It includes zero-point motion and the heat that the compound and its elements take up from 0 K, which a calculated formation energy leaves out.", "Measured: cohesive energy 1795.4 kJ/mol, or 3.7216 eV per atom (enthalpy of atomisation at 298.15 K).", "Measured: cohesive energy 1795.4 kJ/mol (enthalpy of atomisation at 298 K).", "Measured: cohesive energy 1795.4 kJ/mol (298 K).", "Measured: density 2.2606 g/cm³ (soda niter, X-ray).", "Measured: density 2.257 g/cm³ (trigonal).", "Measured: density 2.26 g/cm³ (293 to 298 K).", "Measured: formation enthalpy -0.96737 eV/atom (soda niter, 298 K).", "Measured: formation enthalpy -467.9 kJ/mol, or -0.9699 eV/atom (298 K).", "Measured: formation enthalpy -470 kJ/mol (at 298 K, from a table of selected values).", "Measured: volume 12.48 Å³/atom (293 K, diffraction)."], "structure": {"cell": {"a": 5.075, "c": 16.39}, "sites": [["Na", "6b", 0, 0, 0], ["N", "6a", 0, 0, 0.25], ["O", "18e", 0.2466, 0, 0.25]], "relaxed_in": "r²SCAN", "before_relaxation": {"source": "a measured one from the Crystallography Open Database", "space_group": "R-3c", "cell": {"a": 5.07, "c": 16.82}, "sites": [["Na", "6b", 0, 0, 0], ["N", "6a", 0, 0, 0.25], ["O", "18e", 0.2479, 0, 0.25]]}}, "notes_on_the_results": {"notes": ["Through its 6 O, Na shares corners with 6 Na (Na–O–Na 115°) and 6 N. Through its 3 O, N shares corners with 6 Na.", "Another structure of this formula, one from the Materials Project in space group R32, lies 18 meV per atom above the crystal.", "The relaxed crystal is itself among the listed phases, one from the Materials Project, and the Materials Project or the COD lists a sample in its space group.", "No moments survive from a start with parallel spins.", "The band gap is indirect, from a point near k = (0.33, 0.33, 0) to Γ. The least direct gap lies at Γ. Here k is in the reciprocal axes of the conventional cell."]}, "run_times": {"relaxation_and_ground_state": ["r²SCAN single point, 2 runs (10 atoms): 6 s (108 k-points, spin-polarised) and 9 s (432 k-points) on 4 vCPUs (AMD EPYC).", "r²SCAN relaxation (10 atoms, 108 k-points, 5 steps): 7 s on 4 vCPUs (AMD EPYC).", "r²SCAN single point with band energies, 3 runs (10 atoms, 108 k-points): from 5 s (bands at 15 k-points) to 8 s (bands at 66 k-points) on 4 vCPUs (AMD EPYC), summing to 20 s.", "Together these used 2.8 vCPU-minutes."]}}